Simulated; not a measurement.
{"formula": "Ca2AgSn3", "space_group": "Cm", "property": "Mössbauer parameters", "of": {"nucleus": "119Sn"}, "method": {"name": "r²SCAN", "program": "dft", "known_error": "In our tests its isomer shifts missed 27 measured ones by 0.12 mm/s on average, and its splittings were typically a quarter off, and too large for tin(II)."}, "notes": ["The parameters are for atoms at rest. Velocities are for the γ ray of 23.87 keV. The splitting has the sign of eQVzz, for the excited level's tabulated quadrupole moment Q of −132 mb (Stone, IAEA, INDC(NDS)-0833, 2021). A site's number counts its element's sites in the structure's order.", "The isomer shift is against CaSnO₃ or SnO₂, from the density at the nucleus by a straight line that is fitted to the measured shifts of 27 sites. How well it ranks similar crystals hasn't been tested.", "Spin–orbit coupling is left out, which can move the gradients at and beside Sn. In our tests it moved some heavy elements' by next to nothing, and Bi's in Bi₂Se₃ by over half.", "Where the asymmetry is near 1, the signs and Vzz's axis say little."], "values": {"sites": {"Sn1": {"isomer_shift_mm_per_s": 2.16, "quadrupole_splitting_mm_per_s": 1.18, "Vzz_1e21_V_per_m2": -13.8, "asymmetry": 0.47, "Vzz_axis": "at 14° to its shortest bond (to Ag)"}, "Sn2": {"isomer_shift_mm_per_s": 2.18, "quadrupole_splitting_mm_per_s": 0.67, "Vzz_1e21_V_per_m2": -7.74, "asymmetry": 0.5, "Vzz_axis": "at 22° to its shortest bond (to Ag)"}, "Sn3": {"isomer_shift_mm_per_s": 2.03, "quadrupole_splitting_mm_per_s": 1.25, "Vzz_1e21_V_per_m2": -13.5, "asymmetry": 0.86, "Vzz_axis": "along b"}}, "mean_isomer_shift_mm_per_s": 2.12}, "structure": {"cell": {"a": 11.283, "b": 5.001, "c": 7.494, "beta": 131.31}, "sites": [["Ca", "2a", 0, 0, 0], ["Ca", "2a", 0.0881, 0, 0.5928], ["Ag", "2a", 0.3723, 0, 0.1903], ["Sn", "2a", 0.3791, 0, 0.5849], ["Sn", "2a", 0.6888, 0, 0.402], ["Sn", "2a", 0.7164, 0, 0.0191]], "relaxed_in": "r²SCAN", "starting_structure": "a calculated one from the Alexandria database"}, "ground_state": {"method": "r²SCAN", "program": "dft", "energy_above_hull_meV_per_atom": 80, "magnetic_order": "none"}, "notes_on_the_results": {"notes": ["By Löwdin's projections, Sn1's valence shell holds 1.47 s and 2.98 p electrons, of which the p orbital along the axis of Vzz holds 1.20 electrons, and the two across it 0.89 each on average; Sn2's valence shell holds 1.48 s and 2.92 p electrons, of which the p orbital along the axis of Vzz holds 1.08 electrons, and the two across it 0.92 each on average; Sn3's valence shell holds 1.49 s and 3.11 p electrons, of which the p orbital along the axis of Vzz holds 1.23 electrons, and the two across it 0.94 each on average. These counts move charge from anions to cations, so they compare only between sites with like neighbours, and to about 0.03 electron. In our tests such counts followed large changes of a gradient, but not always those of about 10%. In a few test crystals an s electron was worth about +3.6 mm/s of shift, and a p electron −0.4."]}, "run_times": {"this_property": ["r²SCAN single point with electric field gradients, 2 runs (6 atoms): 27 s (1,215 k-points) and 61 s (2,560 k-points) on 16 vCPUs (Intel Xeon).", "r²SCAN single point (6 atoms, 560 k-points): 80 s on 4 vCPUs (Intel Xeon).", "Together these used 29 vCPU-minutes."]}}